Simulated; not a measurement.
{"formula": "Y2Ru3Sn5", "space_group": "Ibam", "property": "electric field gradients and quadrupole couplings", "method": {"name": "r²SCAN", "program": "dft", "known_error": "In our tests on 74 crystals, 83 quadrupole couplings of various elements lay typically 10% from the measured ones, and within 25% four times in five, though small ones can be far off."}, "notes": ["The gradients are for atoms at rest. Vzz is the tensor's principal value of largest size. A coupling is the size of eQVzz/h, for the isotope's tabulated quadrupole moment Q (Stone, IAEA, INDC(NDS)-0833, 2021). A site's number counts its element's sites in the structure's order.", "Spin–orbit coupling is left out, which can move the gradients at and beside Sn. In our tests it moved some heavy elements' by next to nothing, and Bi's in Bi₂Se₃ by over half."], "caution": "Some of these results are doubtful; see the notes after them.", "structure": {"cell": {"a": 10.45, "b": 13.424, "c": 6.088}, "sites": [["Y", "8j", 0.2234, 0.3444, 0], ["Ru", "4a", 0, 0, 0.25], ["Ru", "8j", 0.0883, 0.6502, 0], ["Sn", "4b", 0.5, 0, 0.25], ["Sn", "8g", 0, 0.2042, 0.25], ["Sn", "8j", 0.1856, 0.0748, 0]], "relaxed_in": "r²SCAN", "starting_structure": "a guess, made by putting other elements into another crystal's structure, and relaxing or resizing it with learned potentials"}, "values": {"sites": {"Y": {"Vzz_1e21_V_per_m2": 4.88, "asymmetry": 0.33}, "Ru1": {"Vzz_1e21_V_per_m2": -4.39, "asymmetry": 0.48, "Vzz_axis": "along c", "isotope": "101Ru", "quadrupole_coupling_size_MHz": 48.8, "highest_NQR_line_MHz": 14.1}, "Ru2": {"Vzz_1e21_V_per_m2": -5.52, "asymmetry": 0.37, "Vzz_axis": "along a", "isotope": "101Ru", "quadrupole_coupling_size_MHz": 61.4, "highest_NQR_line_MHz": 18.0}, "Sn1": {"Vzz_1e21_V_per_m2": -26.5, "asymmetry": 0.14}, "Sn2": {"Vzz_1e21_V_per_m2": 16.0, "asymmetry": 0.87}, "Sn3": {"Vzz_1e21_V_per_m2": -25.5, "asymmetry": 0.61}}}, "ground_state": {"method": "r²SCAN", "program": "dft", "energy_above_hull_meV_per_atom": 39, "magnetic_order": "none"}, "notes_on_the_results": {"notes": ["By Löwdin's projections, Ru1's d orbitals hold 7.61 electrons, and dxy + dx²−y² − (dxz + dyz)/2 − dz² is −0.06, with z along the axis of Vzz; Ru2's d orbitals hold 7.65 electrons, and dxy + dx²−y² − (dxz + dyz)/2 − dz² is −0.17, with z along the axis of Vzz. These counts move charge from anions to cations, so they compare only between sites with like neighbours, and to about 0.03 electron. A positive imbalance makes Vzz more positive, but uneven p orbitals, which aren't counted, often outweigh it.", "At Y, Sn1, Sn2 and Sn3, a coarser mesh of k-points may change the gradient by up to a quarter, or by 0.04 × 10²¹ V/m² where it is small.", "Where the asymmetry is near 1, Vzz's sign and axis say little."]}, "run_times": {"this_property": ["r²SCAN single point with electric field gradients, 2 runs (20 atoms): 18 s (256 k-points) and 20 s (432 k-points) on 16 vCPUs.", "r²SCAN single point (20 atoms, 256 k-points): 51 s on 16 vCPUs (Intel Xeon).", "Together these used 24 vCPU-minutes."]}}